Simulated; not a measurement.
{"series": "Ions by the loss of OMe from GeH₄₋ₙ(OMe)ₙ, in the gas", "what_changes": "the number of H ligands that OMe replaces, n", "about": "These values are gathered from the members' own records, and the series may have further members that aren't given here. A pair of members is compared in the methods that have both. The methods disagree on it if two put it in opposite orders, each by more than any stated margin, and it's otherwise too close to tell if one is within that margin. Signs are counted likewise. A percentage is null where the mean size is within the margin. Agreement between methods doesn't show that they're right.", "quantities": [{"quantity": "the threshold at 0 K of dissociative attachment, with the electron on what is lost, in eV", "methods_and_checks": ["A threshold is the least energy that an electron has to bring for the parts at rest, with no barrier or resonance calculated, and a negative one means that the step gives out energy. Single points in PySCF, in a triple-zeta basis with diffuse functions (quadruple zeta for CCSD(T)), on ωB97X-D3(BJ) structures, with a shared spin–orbit shift and, unless the value is vertical, zero-point energy. A member may never have been made. Each ion has the lowest form that any start reached. Other isomers weren't searched for, and may lie lower. Thresholds of attachment aren't checked against measurements."], "members": [{"member": "e⁻ + GeH3(OMe) → GeH3 + OCH3⁻", "ωB97M-V": 2.17, "PBE0-D3(BJ)": 2.11, "r²SCAN-D4": 2.04, "B2GP-PLYP-D3(BJ)": 2.25, "CCSD(T)": 2.24}, {"member": "e⁻ + GeH2(OMe)2 → GeH2(OMe) + OCH3⁻", "ωB97M-V": 2.35, "PBE0-D3(BJ)": 2.28, "r²SCAN-D4": 2.21, "B2GP-PLYP-D3(BJ)": 2.43, "CCSD(T)": 2.47}, {"member": "e⁻ + GeH(OMe)3 → GeH(OMe)2 + OCH3⁻", "ωB97M-V": 2.36, "PBE0-D3(BJ)": 2.27, "r²SCAN-D4": 2.18, "B2GP-PLYP-D3(BJ)": 2.43, "CCSD(T)": 2.52}, {"member": "e⁻ + Ge(OMe)4 → Ge(OMe)3 + OCH3⁻", "ωB97M-V": 2.34, "PBE0-D3(BJ)": 2.24, "r²SCAN-D4": 2.13, "B2GP-PLYP-D3(BJ)": 2.42, "CCSD(T)": 2.53}], "agreement": {"margin": 0.05, "all methods": {"on_each_member's_sign": {"agree": 4, "disagree": 0}, "on_each_pair's_order": {"agree": 3, "disagree": 1, "too_close_to_tell": 2}}, "PBE0-D3(BJ) against ωB97M-V": {"on_each_member's_sign": {"agree": 4, "disagree": 0}, "on_each_pair's_order": {"agree": 3, "disagree": 0, "too_close_to_tell": 3}, "mean_difference": -0.08, "mean_absolute_difference_as_percent_of_the_mean_size": 3.5, "mean_absolute_difference_in_changes_between_members_as_percent_of_their_mean_size": 24.1}, "r²SCAN-D4 against ωB97M-V": {"on_each_member's_sign": {"agree": 4, "disagree": 0}, "on_each_pair's_order": {"agree": 3, "disagree": 0, "too_close_to_tell": 3}, "mean_difference": -0.165, "mean_absolute_difference_as_percent_of_the_mean_size": 7.2, "mean_absolute_difference_in_changes_between_members_as_percent_of_their_mean_size": 48.3}, "B2GP-PLYP-D3(BJ) against ωB97M-V": {"on_each_member's_sign": {"agree": 4, "disagree": 0}, "on_each_pair's_order": {"agree": 3, "disagree": 0, "too_close_to_tell": 3}, "mean_difference": 0.0775, "mean_absolute_difference_as_percent_of_the_mean_size": 3.4, "mean_absolute_difference_in_changes_between_members_as_percent_of_their_mean_size": 5.2}, "CCSD(T) against ωB97M-V": {"on_each_member's_sign": {"agree": 4, "disagree": 0}, "on_each_pair's_order": {"agree": 3, "disagree": 0, "too_close_to_tell": 3}, "mean_difference": 0.135, "mean_absolute_difference_as_percent_of_the_mean_size": 5.9, "mean_absolute_difference_in_changes_between_members_as_percent_of_their_mean_size": 69.0}}}, {"quantity": "the threshold at 0 K of dissociative ionisation, in eV", "methods_and_checks": ["A threshold is the least energy that an electron has to bring for the parts at rest, with no barrier or resonance calculated, and a negative one means that the step gives out energy. Single points in PySCF, in a triple-zeta basis with diffuse functions (quadruple zeta for CCSD(T)), on ωB97X-D3(BJ) structures, with a shared spin–orbit shift and, unless the value is vertical, zero-point energy. A member may never have been made. Each ion has the lowest form that any start reached. Other isomers weren't searched for, and may lie lower. The check that follows covers only the members that are marked as within it. On 16 measured thresholds of dissociative ionisation (of halomethanes, three hydrides and three carbonyls), ωB97M-V is off by a mean of 0.25 eV (2.1%), which passes the limit of 3% that was set beforehand, as do its trends."], "members": [{"member": "e⁻ + GeH3(OMe) → GeH3⁺ + OCH3 + 2 e⁻", "ωB97M-V": 11.53, "PBE0-D3(BJ)": 11.5, "r²SCAN-D4": 11.58, "B2GP-PLYP-D3(BJ)": 11.65, "CCSD(T)": 11.75}, {"member": "e⁻ + GeH2(OMe)2 → GeH2(OMe)⁺ + OCH3 + 2 e⁻", "ωB97M-V": 11.07, "PBE0-D3(BJ)": 10.97, "r²SCAN-D4": 10.99, "B2GP-PLYP-D3(BJ)": 11.13, "CCSD(T)": 11.25}, {"member": "e⁻ + GeH(OMe)3 → GeH(OMe)2⁺ + OCH3 + 2 e⁻", "ωB97M-V": 10.86, "PBE0-D3(BJ)": 10.73, "r²SCAN-D4": 10.71, "B2GP-PLYP-D3(BJ)": 10.88, "CCSD(T)": 11.02}, {"member": "e⁻ + Ge(OMe)4 → Ge(OMe)3⁺ + OCH3 + 2 e⁻", "ωB97M-V": 10.89, "PBE0-D3(BJ)": 10.74, "r²SCAN-D4": 10.71, "B2GP-PLYP-D3(BJ)": 10.89, "CCSD(T)": 11.03}], "agreement": {"margin": 0.05, "all methods": {"on_each_member's_sign": {"agree": 4, "disagree": 0}, "on_each_pair's_order": {"agree": 5, "disagree": 0, "too_close_to_tell": 1}}, "PBE0-D3(BJ) against ωB97M-V": {"on_each_member's_sign": {"agree": 4, "disagree": 0}, "on_each_pair's_order": {"agree": 5, "disagree": 0, "too_close_to_tell": 1}, "mean_difference": -0.102, "mean_absolute_difference_as_percent_of_the_mean_size": 0.9, "mean_absolute_difference_in_changes_between_members_as_percent_of_their_mean_size": 17.8}, "r²SCAN-D4 against ωB97M-V": {"on_each_member's_sign": {"agree": 4, "disagree": 0}, "on_each_pair's_order": {"agree": 5, "disagree": 0, "too_close_to_tell": 1}, "mean_difference": -0.09, "mean_absolute_difference_as_percent_of_the_mean_size": 1.0, "mean_absolute_difference_in_changes_between_members_as_percent_of_their_mean_size": 34.7}, "B2GP-PLYP-D3(BJ) against ωB97M-V": {"on_each_member's_sign": {"agree": 4, "disagree": 0}, "on_each_pair's_order": {"agree": 5, "disagree": 0, "too_close_to_tell": 1}, "mean_difference": 0.05, "mean_absolute_difference_as_percent_of_the_mean_size": 0.5, "mean_absolute_difference_in_changes_between_members_as_percent_of_their_mean_size": 18.3}, "CCSD(T) against ωB97M-V": {"on_each_member's_sign": {"agree": 4, "disagree": 0}, "on_each_pair's_order": {"agree": 5, "disagree": 0, "too_close_to_tell": 1}, "mean_difference": 0.175, "mean_absolute_difference_as_percent_of_the_mean_size": 1.6, "mean_absolute_difference_in_changes_between_members_as_percent_of_their_mean_size": 11.9}}}, {"quantity": "the threshold at 0 K of dissociative attachment, with the electron on what remains, in eV", "methods_and_checks": ["A threshold is the least energy that an electron has to bring for the parts at rest, with no barrier or resonance calculated, and a negative one means that the step gives out energy. Single points in PySCF, in a triple-zeta basis with diffuse functions (quadruple zeta for CCSD(T)), on ωB97X-D3(BJ) structures, with a shared spin–orbit shift and, unless the value is vertical, zero-point energy. A member may never have been made. Each ion has the lowest form that any start reached. Other isomers weren't searched for, and may lie lower. Thresholds of attachment aren't checked against measurements."], "members": [{"member": "e⁻ + GeH3(OMe) → GeH3⁻ + OCH3", "ωB97M-V": 2.0, "PBE0-D3(BJ)": 1.91, "r²SCAN-D4": 1.85, "B2GP-PLYP-D3(BJ)": 2.23, "CCSD(T)": 2.17}, {"member": "e⁻ + GeH2(OMe)2 → GeH2(OMe)⁻ + OCH3", "ωB97M-V": 1.96, "PBE0-D3(BJ)": 1.89, "r²SCAN-D4": 1.84, "B2GP-PLYP-D3(BJ)": 2.19, "CCSD(T)": 2.18}, {"member": "e⁻ + GeH(OMe)3 → GeH(OMe)2⁻ + OCH3", "ωB97M-V": 1.67, "PBE0-D3(BJ)": 1.62, "r²SCAN-D4": 1.57, "B2GP-PLYP-D3(BJ)": 1.89, "CCSD(T)": 1.93}, {"member": "e⁻ + Ge(OMe)4 → Ge(OMe)3⁻ + OCH3", "ωB97M-V": 1.19, "PBE0-D3(BJ)": 1.18, "r²SCAN-D4": 1.11, "B2GP-PLYP-D3(BJ)": 1.44, "CCSD(T)": 1.5}], "agreement": {"margin": 0.05, "all methods": {"on_each_member's_sign": {"agree": 4, "disagree": 0}, "on_each_pair's_order": {"agree": 5, "disagree": 0, "too_close_to_tell": 1}}, "PBE0-D3(BJ) against ωB97M-V": {"on_each_member's_sign": {"agree": 4, "disagree": 0}, "on_each_pair's_order": {"agree": 5, "disagree": 0, "too_close_to_tell": 1}, "mean_difference": -0.055, "mean_absolute_difference_as_percent_of_the_mean_size": 3.2, "mean_absolute_difference_in_changes_between_members_as_percent_of_their_mean_size": 9.6}, "r²SCAN-D4 against ωB97M-V": {"on_each_member's_sign": {"agree": 4, "disagree": 0}, "on_each_pair's_order": {"agree": 5, "disagree": 0, "too_close_to_tell": 1}, "mean_difference": -0.112, "mean_absolute_difference_as_percent_of_the_mean_size": 6.6, "mean_absolute_difference_in_changes_between_members_as_percent_of_their_mean_size": 8.5}, "B2GP-PLYP-D3(BJ) against ωB97M-V": {"on_each_member's_sign": {"agree": 4, "disagree": 0}, "on_each_pair's_order": {"agree": 5, "disagree": 0, "too_close_to_tell": 1}, "mean_difference": 0.232, "mean_absolute_difference_as_percent_of_the_mean_size": 13.6, "mean_absolute_difference_in_changes_between_members_as_percent_of_their_mean_size": 3.3}, "CCSD(T) against ωB97M-V": {"on_each_member's_sign": {"agree": 4, "disagree": 0}, "on_each_pair's_order": {"agree": 5, "disagree": 0, "too_close_to_tell": 1}, "mean_difference": 0.24, "mean_absolute_difference_as_percent_of_the_mean_size": 14.1, "mean_absolute_difference_in_changes_between_members_as_percent_of_their_mean_size": 16.9}}}]}